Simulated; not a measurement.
{"formula": "CuAl6(PO4)4(OH)8·4H2O", "space_group": "P-1", "property": "band gap and magnetic moments under pressure", "method": {"name": "r²SCAN, from cells of slightly less and more volume with the shape and atoms relaxed, at 0 K", "program": "dft", "known_error": "In our tests of r²SCAN on nine mostly stiff crystals without moments, the gap's dE/d ln V was on average 1.0 eV from the measured one and its dE/dP 7 meV per GPa, though a soft crystal's error per GPa can be many times that, and those tests say nothing of a magnet's slopes."}, "notes": ["The remaining notes are on the crystal's structure and ground state.", "r²SCAN can choose the wrong magnetic order, or give one to a crystal that really has none."], "caution": "Some of these results are doubtful; see the notes after them.", "structure": {"cell": {"a": 7.402, "b": 7.626, "c": 9.889, "alpha": 68.33, "beta": 69.67, "gamma": 65.17}, "sites": [["Cu", "1a", 0, 0, 0], ["Al", "2i", 0.2449, 0.5018, 0.2429], ["Al", "2i", 0.244, 0.8154, 0.7261], ["Al", "2i", 0.2866, 0.1748, 0.7516], ["H", "2i", 0.0132, 0.6577, 0.0832], ["H", "2i", 0.1298, 0.9347, 0.2602], ["H", "2i", 0.1747, 0.1642, 0.5438], ["H", "2i", 0.146, 0.1523, 0.1785], ["H", "2i", 0.3455, 0.8149, 0.9506], ["H", "2i", 0.3505, 0.8831, 0.4072], ["H", "2i", 0.4056, 0.084, 0.3317], ["H", "2i", 0.4298, 0.3006, 0.429], ["P", "2i", 0.1598, 0.6127, 0.5406], ["P", "2i", 0.3497, 0.3853, 0.9435], ["O", "2i", 0.012, 0.7207, 0.153], ["O", "2i", 0.062, 0.0689, 0.2027], ["O", "2i", 0.0657, 0.3649, 0.3869], ["O", "2i", 0.1983, 0.6561, 0.3703], ["O", "2i", 0.2148, 0.5896, 0.8664], ["O", "2i", 0.2141, 0.7716, 0.5651], ["O", "2i", 0.2348, 0.0752, 0.6279], ["O", "2i", 0.2645, 0.9142, 0.8769], ["O", "2i", 0.2713, 0.3558, 0.1137], ["O", "2i", 0.2993, 0.4027, 0.6045], ["O", "2i", 0.3293, 0.2202, 0.9045], ["O", "2i", 0.4238, 0.6322, 0.0982], ["O", "2i", 0.4251, 0.9567, 0.3155], ["O", "2i", 0.4648, 0.2918, 0.3268]], "relaxed_in": "r²SCAN", "starting_structure": "a measured one from the Crystallography Open Database"}, "values": {"gap_slope_with_pressure_meV_per_GPa": 3.9, "gap_slope_with_log_volume_eV": -0.32, "least_direct_gap_slope_with_log_volume_eV": -0.33, "log_moment_slope_with_log_volume": null, "hydrostatic_bulk_modulus_GPa": 81.6}, "ground_state": {"method": "r²SCAN", "program": "dft", "energy_above_hull_meV_per_atom": 0, "band_gap_eV": 1.97, "magnetic_order": "ferromagnetic", "kind_of_order_is_decided_in_this_method": false}, "notes_on_the_results": {"notes": ["With 2% less and more volume (steps of 0.02 in ln V), and the shape and atoms relaxed, in the same magnetic order, the pressure changes by +1.73 and −1.53 GPa, which is a bulk modulus of 81.6 GPa. Each 1% of volume changes a by 0.37%, b by 0.26% and c by 0.22%, and the angles too.", "The r²SCAN gap changes by +7 meV when squeezed and by −5 meV when stretched, so dE/d ln V is −0.32 eV and dE/dP is 3.9 meV per GPa.", "The gap stays direct, so the least direct gap has nearly the same slope.", "The moments are too weak for a slope, at 0.020 μB per atom. From the squeezed cell to the stretched one, the integral of the spin density's size is 0.020, 0.020 and 0.020 μB per atom.", "A slope of under 1 eV in the volume is within the method's error, so even its sign is unsure.", "The remaining notes are on the crystal's structure and ground state.", "Learned potentials relaxed some other structures of this formula and put them higher, and DFT didn't calculate them, so one may still be lower.", "The magnetic order is undecided, since the lowest states are too close to rank with confidence. The spins lie 7.4 Å or more apart and hardly couple, so they would be paramagnetic at all but the lowest temperatures.", "Without a U, the gap in r²SCAN of a compound with moments on an open d shell can be several times too narrow."]}, "run_times": {"this_property": ["r²SCAN relaxation in a fixed cell, 9 runs (55 atoms, 100 k-points, spin-polarised): from 85 s to 6.6 min (both of those: 6 steps) on 16 vCPUs, summing to 23 min.", "r²SCAN single point with band energies, 3 runs (55 atoms, 100 k-points, spin-polarised): from 42 s to 57 s (both of those: bands at 55 k-points) on 16 vCPUs (AMD EPYC), summing to 2.4 min.", "Together these used 6.9 vCPU-hours."]}}